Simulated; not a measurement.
{"film": "amorphous Ga₂O₃", "defect": "one added H", "method": "Plane-wave PAW DFT in VASP 6.6.1, with the potentials In_d, Ga_d_GW, Zn, O and H, at 450 eV, in a periodic amorphous cell of about 72 metal atoms, made self-consistent at the one k-point (¼, ¼, ¼). Each run begins with a rough one in PBEsol, which in a charged cell gives a BRMIX warning, as it starts from neutral atoms. Every run is a single point at a structure that r²SCAN relaxed in our DFT code, in a cell that a learned potential had quenched. A defect's structure is a minimum from a search about one site. It needn't be the lowest there, nor its charge the stable one. The cell has one defect for about 100 O, and a uniform background cancels any charge. Its O are matched to the perfect film's by the least movement, which also names any vacant site, and a distance from the defect is from the nearest of that site and its H. r²SCAN and LAK are meta-GGAs, and HSE06 is a screened hybrid. A quadrupole coupling, as NMR sees it, is C_Q = eQV_zz/h, where V_zz is the largest principal value in size of the electric field gradient at the nucleus, with the atoms at rest and no spin. η is that tensor's asymmetry, from 0 to 1, and near 1 the sign of C_Q means little. Q is 2.85783 for ²H, −25.58 for ¹⁷O, 772 for ¹¹⁵In, 107 for ⁷¹Ga and 122 for ⁶⁷Zn, in mb (Pyykkö, Mol. Phys. 116, 1328, 2018), the last good to 8%. The cores are frozen, so their polarisation is left out. The atoms described are any H, any hydroxyl's O, the nearest metal to any H on metal and, where electrons are trapped, the nearby metal or pair of metals whose spheres gain most s electrons in r²SCAN. Beside an H, those must also match the metals that hold the electrons in our DFT code. If that leaves no O or no metal, the most changed one is added, which is that within 4 Å whose 1s level the defect moves most, up or down. In, Ga and Zn count as bonded to O within 2.65, 2.35 and 2.5 Å, and to H within 2.45, 2.2 and 2.25, and H to O within 1.3.", "film's_making": "The film is modelled by 8 cubic, periodic and stoichiometric cells of 180 atoms, with no surface and no hydrogen of their own. A learned potential cooled each from a melt, at 10 K/ps from 1,900 to 700 K, at no pressure. r²SCAN relaxed the cells to zero pressure, though a cube keeps a shear stress of about 1 GPa, and aged them: it put a vacancy (neutral, and +2) or a proton at each O, or a hydride beside each metal atom, relaxed, undid that and relaxed again, and kept any form that was over 0.04 eV lower with no O–O or metal–metal bond. A wider search can still find lower ones. A sputtered or ALD film isn't made so, and its structure may differ.", "known_errors": "Against PySCF's r²SCAN with all electrons in 11 small molecules, the gradients at In, Ga and Zn were on average 10 to 12% too small with the usual potentials, and 2 to 4% with semicore ones, which free the next s and p shells. With either they were about 4% too small at O, and 3% too large at H. In four cells of amorphous InGaZnO₄, semicore potentials raised In's by 10%, Ga's by 9% and Zn's by 4%. No value here is corrected for that. In five defects' cells with the usual potentials, a cutoff of 600 eV or four k-points moved an element's in r²SCAN by under 1% on average. No larger cell was tried, and no second code has repeated a film.", "lab_check": "Against seven measured couplings of Zn, Ga and O in crystalline oxides and hydroxides, r²SCAN's median miss was 20%, which misses our bar of 15%, LAK's 20% and HSE06's 18%. r²SCAN's were 20 to 26% too small at three Ga, 43% at the one Zn, and up to 17% too large at three O. With semicore potentials, which we tried afterwards, its median miss was 18%. We found none at In or H, or in a film.", "series": "Quadrupole couplings: added H atoms in amorphous Ga₂O₃", "cell": {"name": "cell 5, site 165", "atoms_with_no_defect": "Ga72 O108", "side_Å": 12.87, "film's_density_g/cm³": 5.26}, "charge": "+1", "hydrogen_is": "a hydroxyl", "atoms_within_4_Å_of_the_defect_or_described_below,_by_their_numbers_in_this_cell,_xyz_in_Å": "H 180: 0.00 0.00 0.00; O 160: -0.25 0.85 -0.41; Ga 22: -1.63 0.32 -1.60; O 115: 1.27 0.23 2.01; O 165: -0.92 -2.18 0.44; O 119: 1.52 -1.90 -0.50; Ga 39: 0.78 1.99 1.56; Ga 69: 1.20 1.70 -1.66; Ga 2: 2.18 -1.20 1.16; O 126: -0.85 -1.26 -2.32; O 86: 2.03 2.04 0.01; Ga 41: -0.06 -2.64 -1.24; O 106: -2.93 -0.41 -0.44; O 95: 1.74 -0.03 -2.61; O 177: -0.93 1.47 2.61; O 163: -0.42 1.34 -2.98; Ga 20: -2.80 -2.17 0.32; O 94: 3.53 -0.45 0.00; O 78: -0.51 3.37 1.11; Ga 71: 2.95 -1.28 -1.60; Ga 42: -0.98 -0.09 3.54; Ga 4: -0.35 -3.15 1.96; O 143: 1.46 -2.72 2.11; Ga 34: 0.07 -0.39 -3.75; O 123: -3.13 2.06 0.47; O 93: -1.39 -1.82 3.09; O 132: 0.38 3.44 -1.70; Ga 6: -2.09 2.67 1.86; Ga 57: 3.74 1.37 0.15", "nuclei": [{"nucleus": "²H of atom 180", "is": "a hydroxyl's H", "neighbours_(and_how_many_O_each_metal_has)": "nearest O at 0.973 and 2.39 Å; its O has Ga at 1.90 Å (5 O), Ga at 2.10 Å (6 O)", "C_Q_MHz": {"r²SCAN": 0.275, "LAK": 0.276, "HSE06": 0.277}, "η": {"r²SCAN": 0.07, "LAK": 0.07, "HSE06": 0.07}}, {"nucleus": "¹⁷O of atom 160", "is": "a hydroxyl's O", "neighbours_(and_how_many_O_each_metal_has)": "Ga at 1.90 Å (5 O), Ga at 2.10 Å (6 O); H at 0.973 Å", "from_the_defect_Å": 0.97, "in_the_perfect_film": "Ga at 1.81 Å (4 O), Ga at 1.94 Å (6 O), Ga at 2.00 Å (6 O)", "moved_from_there_Å": 0.28, "in_the_perfect_film_in_r²SCAN": {"C_Q_MHz": 5.27, "η": 0.82}, "C_Q_MHz": {"r²SCAN": -6.11, "LAK": -6.4, "HSE06": -6.1}, "η": {"r²SCAN": 0.74, "LAK": 0.66, "HSE06": 0.77}}, {"nucleus": "⁷¹Ga of atom 69", "is": "the most changed metal within 4 Å", "neighbours": "O at 1.90, 1.93, 2.04, 2.05, 2.10 and 2.12 Å; nearest metal Ga at 2.87 Å", "from_the_defect_Å": 2.66, "in_the_perfect_film": "O at 1.91, 1.94, 1.98, 2.05, 2.09 and 2.10 Å; nearest metal Ga at 2.82 Å", "moved_from_there_Å": 0.05, "in_the_perfect_film_in_r²SCAN": {"C_Q_MHz": 8.5, "η": 0.73}, "C_Q_MHz": {"r²SCAN": 9.1, "LAK": 9.3, "HSE06": 9.4}, "η": {"r²SCAN": 0.75, "LAK": 0.73, "HSE06": 0.76}}], "other_atoms_within_4_Å": {"columns": "the atom (and its neighbours), its distance from the defect in Å, C_Q in MHz in the perfect film in r²SCAN, the same here in r²SCAN, LAK and HSE06, and η here in r²SCAN", "rows": ["Ga 22 (5 O, was 4 O) 2.31 -23.5 17.1 17.1 17.4 0.92", "O 115 (Ga3) 2.39 4.67 4.59 4.37 4.74 0.64", "O 165 (Ga3) 2.41 5.01 4.41 4.14 4.56 0.42", "O 119 (Ga3) 2.48 4.61 4.54 4.15 4.76 0.76", "Ga 39 (5 O, was 6 O) 2.64 -17.9 -19.1 -19.4 -19.7 0.66", "Ga 2 (5 O) 2.75 19.6 18.5 18.4 19.0 0.28", "O 126 (Ga3) 2.77 5.11 5.09 4.79 5.26 0.33", "O 86 (Ga3) 2.88 5.34 6.02 5.71 6.18 0.23", "Ga 41 (5 O) 2.92 9.9 11.4 11.4 11.7 0.62", "O 106 (Ga4) 2.99 -2.58 -2.41 -2.30 -2.50 0.46", "O 95 (Ga4) 3.14 -1.33 1.64 1.63 1.64 0.58", "O 177 (Ga3) 3.14 -5.11 4.96 4.52 5.19 0.85", "O 163 (Ga4, was Ga3) 3.30 -4.25 -3.12 -2.94 -3.25 0.45", "Ga 20 (5 O) 3.56 13.8 12.5 12.5 12.7 0.66", "O 94 (Ga3) 3.56 4.41 4.45 4.12 4.61 0.36", "O 78 (Ga3) 3.59 5.83 5.93 5.55 6.09 0.21", "Ga 71 (5 O) 3.60 14.4 17.2 17.2 17.7 0.70", "Ga 42 (4 O) 3.67 21.0 -20.3 20.5 -21.1 1.00", "Ga 4 (5 O) 3.73 -12.9 -11.5 -11.8 -11.9 0.57", "O 143 (Ga3) 3.74 6.17 6.17 5.77 6.37 0.31", "Ga 34 (5 O) 3.77 -16.6 -16.7 -16.9 -17.2 0.52", "O 123 (Ga3) 3.78 3.42 3.42 3.18 3.54 0.76", "O 93 (Ga3) 3.85 5.64 5.82 5.51 5.95 0.31", "O 132 (Ga3) 3.86 4.59 4.93 4.59 5.12 0.45", "Ga 6 (4 O) 3.87 -18.5 -20.3 -20.2 -20.9 0.51", "Ga 57 (4 O) 3.99 7.7 7.6 7.5 7.7 0.87"]}, "run_times": ["r²SCAN ground state, with core levels and field gradients, in VASP, 2 runs (180 to 181 atoms): 598 to 764 s each on 16 vCPUs (AMD EPYC).", "LAK ground state, with core levels and field gradients, in VASP (181 atoms): 1,156 s on 16 vCPUs (AMD EPYC).", "HSE06 ground state, with core levels and field gradients, in VASP (181 atoms): 4,455 s on 16 vCPUs (AMD EPYC)."]}